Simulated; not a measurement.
{"material": "amorphous Co₇₁P₁₇Nb₁₂", "nominal_atomic_percent": {"Co": 71.0, "Nb": 12.0, "P": 17.0}, "how_its_cells_were_made": "The learned potential PET-OMat-S 1.0 cooled 4 melts of about 100 atoms (starting temperature 1900 K) at 21 K/ps, with its pressure corrected to DFT's, to 45% of their starting temperature, and then to 300 K in a few ps. VASP, in r²SCAN at one k-point, with collinear spin from a ferromagnetic start, then relaxed each glass's atoms and volume at 0 K. So fast a quench leaves more disorder than a real glass has, and the composition may really crystallise or unmix.", "cell": "Number 4 of 4. One cell's values scatter about the glass's.", "atoms_in_the_cell": {"Co": 71, "Nb": 12, "P": 17}, "structure": {"method": "A learned potential's quench, relaxed in r²SCAN by VASP.", "cubic_cell_side_angstrom": 10.525, "positions_angstrom": {"Co": [[2.99, 1.04, 8.88], [3.16, 3.98, 2.85], [10.42, 3.96, 6.48], [6.89, 6.12, 0.79], [9.45, 9.17, 1.87], [10.13, 5.36, 4.58], [2.75, 5.61, 0.97], [2.32, 7.15, 6.8], [6.57, 7.64, 9.5], [4.97, 8.46, 3.84], [7.85, 5.43, 9.2], [3.69, 0.1, 3.64], [5.99, 5.11, 5.82], [10.2, 5.41, 8.74], [10.27, 1.54, 6.38], [9.11, 2.87, 4.52], [2.53, 9.24, 7.68], [7.21, 1.55, 8.8], [1.06, 10.25, 1.1], [8.77, 3.36, 8.15], [1.59, 1.77, 0.05], [7.62, 8.64, 3.63], [5.26, 1.57, 10.17], [3.65, 0.2, 0.85], [0.55, 0.03, 8.85], [9.01, 7.39, 5.15], [0.16, 6.44, 6.63], [0.35, 5.53, 0.5], [6.32, 10.02, 7.07], [9.69, 4.06, 2.43], [6.32, 6.63, 3.08], [6.27, 9.88, 0.39], [1.99, 5.08, 5.4], [6.57, 2.87, 4.48], [4.98, 5.66, 9.59], [1.37, 3.66, 1.46], [8.36, 5.55, 6.75], [0.33, 8.16, 3.72], [7.84, 5.18, 4.3], [7.9, 2.24, 0.61], [2.53, 2.8, 6.51], [5.11, 2.76, 6.4], [7.15, 4.15, 2.2], [0.53, 7.9, 8.65], [8.72, 0.02, 10.37], [4.17, 6.64, 5.28], [10.13, 3.35, 10.39], [1.79, 0.86, 4.9], [7.74, 1.46, 6.28], [4.92, 4.87, 1.36], [2.38, 1.59, 2.4], [8.84, 10.47, 7.69], [3.88, 2.24, 4.41], [4.68, 7.51, 7.67], [7.56, 0.12, 2.15], [2.63, 9.01, 5.07], [2.0, 4.18, 9.66], [6.28, 3.7, 10.32], [1.23, 5.78, 2.84], [0.82, 2.59, 8.33], [3.84, 5.11, 7.36], [5.31, 4.59, 3.59], [2.36, 9.15, 10.08], [6.57, 7.5, 5.72], [3.56, 3.0, 0.55], [9.06, 7.21, 10.45], [4.17, 3.28, 8.83], [3.9, 0.46, 6.27], [3.83, 6.4, 2.96], [0.82, 7.66, 1.04], [6.36, 4.02, 7.98]], "Nb": [[8.64, 7.79, 7.85], [0.25, 9.21, 6.27], [4.8, 7.66, 0.92], [2.64, 6.79, 9.29], [10.13, 1.52, 1.85], [5.31, 2.08, 2.18], [6.12, 0.34, 4.58], [1.02, 3.1, 4.15], [9.26, 0.26, 4.27], [4.63, 9.56, 9.06], [9.14, 6.62, 2.51], [2.66, 8.6, 2.35]], "P": [[4.64, 8.91, 6.0], [5.24, 9.95, 2.29], [5.16, 1.3, 7.93], [2.03, 7.01, 4.46], [8.65, 4.79, 0.59], [9.54, 1.62, 9.24], [7.81, 3.59, 6.12], [7.43, 8.22, 1.39], [7.83, 2.09, 2.92], [10.29, 9.06, 10.28], [8.06, 9.36, 5.84], [3.95, 4.27, 5.24], [0.94, 10.22, 3.3], [1.74, 0.73, 7.07], [6.42, 6.28, 7.74], [1.64, 4.81, 7.57], [7.27, 9.62, 9.01]]}}, "density": {"method": "The volume that VASP's r²SCAN gave after the learned potential's quench.", "known_error": "Against 31 measured amorphous metals it was 3% high on average, and its root-mean-square error in a change was 9%.", "g_per_cm3": 8.3}}